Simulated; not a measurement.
{"formula": "YHf2B6", "space_group": "P6/mmm", "property": "relaxed structure and formation energy", "method": {"name": "r²SCAN", "program": "dft", "known_error": "On alloys and other crystals with few anions or none in our tests, it missed measured formation enthalpies by 0.05 eV per atom and volumes by 1.5% on average. Its competing phases and elements may have used any of our builds. Put on one zero, their energies agreed within 0.13 meV per atom in nine of ten, but about one magnetic run in fifty ended in another state."}, "notes": ["A learned potential took the relaxation's first steps, and DFT finished it. No distortion of lower symmetry was looked for, except any that an order of spins or orbitals brings, so the crystal may be unstable against one.", "The values with spin–orbit coupling rest on a further run, with no atom moved. All the others leave it out.", "The hull is built from a list of measured and predicted phases of these elements, in the same method. Most of those were relaxed by a learned potential and then loosely by DFT, which in a few left the potential's cell as it was.", "In our tests the cohesive energies of 22 transition metals missed by 0.4 eV per atom on average, and a compound carries its elements' errors in proportion.", "The states at the Fermi level are averaged over about 0.1 eV.", "The formation energy is relative to hcp Y (ferromagnetic in r²SCAN, unlike the real metal; the moments lower that metal by about 40 meV per Y atom), hcp Hf and α-rhombohedral B.", "Our list of phases has no other structure of this formula, so none was compared."], "structure": {"cell": {"a": 5.527, "c": 3.595}, "sites": [["Y", "1a", 0, 0, 0], ["Hf", "2c", "1/3", "2/3", 0], ["B", "6k", 0.3384, 0, 0.5]], "relaxed_in": "r²SCAN", "before_relaxation": {"source": "a calculated one from the Alexandria database", "space_group": "P6/mmm", "cell": {"a": 5.537, "c": 3.599}, "sites": [["Y", "1a", 0, 0, 0], ["Hf", "2c", "1/3", "2/3", 0], ["B", "6k", 0.3385, 0, 0.5]]}}, "values": {"formation_energy_eV_per_atom": -0.898, "energy_above_hull_meV_per_atom": 33, "cohesive_energy_eV_per_atom": 6.9, "band_gap_eV": 0.0, "states_at_fermi_level_per_eV_per_atom": 0.16, "unenhanced_sommerfeld_coefficient_mJ_per_K2_per_mol_of_atoms": 0.37, "density_g_per_cm3": 8.92, "volume_Å3_per_atom": 10.57, "magnetic_order": "none", "formation_energy_with_spin_orbit_eV_per_atom": -0.897, "band_gap_with_spin_orbit_eV": 0.0, "states_at_fermi_level_with_spin_orbit_per_eV_per_atom": 0.16, "dimensions_of_bonding": 3, "is_polar": false, "nearest_neighbours_Å": {"B–B": 1.79, "Hf–B": 2.56, "Y–B": 2.59}, "neighbours": {"Y": "12 B at 2.59 Å, 6 Hf at 3.19 Å and 2 Y at 3.60 Å", "Hf": "12 B at 2.56 Å, 3 Y at 3.19 Å and 5 Hf (3 at 3.19 and 2 at 3.60 Å)", "B": "3 B (1 at 1.79 and 2 at 1.87 Å), 4 Hf at 2.56 Å and 2 Y at 2.59 Å"}, "lowest_mixture_of_other_formulas": [{"formula": "YHfB4", "space_group": "P6/mmm", "share_of_atoms": 0.667, "formation_energy_eV_per_atom": -0.862, "structure_is_from": "OQMD"}, {"formula": "HfB2", "space_group": "P6/mmm", "share_of_atoms": 0.333, "formation_energy_eV_per_atom": -1.07, "structure_is_from": "the Materials Project"}], "energy_above_that_mixture_meV_per_atom": 33}, "notes_on_the_results": {"notes": ["The relaxed crystal is itself among the listed phases, one from Alexandria.", "No lower state came from starting with parallel spins."]}, "run_times": {"relaxation_and_ground_state": ["The learned potential PET-MAD, first guess at the structure, which DFT may not use (9 atoms): 11 s on 4 vCPUs (Intel Xeon).", "r²SCAN single point, 5 runs (9 atoms): from 5 s (490 k-points, spin-polarised, light settings) to 16 s (1,134 k-points) on 4 vCPUs, summing to 41 s.", "r²SCAN relaxation, 2 runs (9 atoms): 8 s (490 k-points, 6 steps) and 12 s (1,134 k-points, 4 steps) on 4 vCPUs.", "r²SCAN single point with band energies (9 atoms, 539 k-points, bands at 190 k-points): 11 s on 4 vCPUs (Intel Xeon 6975P-C).", "r²SCAN single point with density of states (9 atoms, 216 k-points, 1,728-point k-mesh for the density of states): 14 s on 4 vCPUs (Intel Xeon Platinum 8488C).", "r²SCAN+SOC single point with density of states (9 atoms, 216 k-points, 1,728-point k-mesh for the density of states): 31 s on 4 vCPUs (Intel Xeon Platinum 8488C).", "Together these used 8.5 vCPU-minutes."]}}